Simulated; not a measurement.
{"formula": "NiSi", "space_group": "Pmmn", "property": "Seebeck coefficient against doping and temperature", "of": {"carriers": "holes"}, "method": {"name": "Boltzmann equation at a constant relaxation time, on HSE06's bands with spin–orbit coupling, as our own script fitted them to its levels and r²SCAN's", "program": "The DFT code and BoltzTraP2 26.3.1", "known_error": "In our tests on five undoped semimetals at 300 K, it had the wrong sign in two, and missed the measured coefficients by 8 to 79 μV/K, while it gave another, Fe₂VAl, a false gap of about 1 eV. In later tests with the DFT code on ScAs and WSi₂, whose bands overlap by over 1 eV, it had the right signs, and missed their small coefficients by up to 7 μV/K. Our only test on a doped crystal whose bands overlap by over 0.1 eV in r²SCAN was Cu₃SbSe₄, which is really a semiconductor, and there it missed measured coefficients by up to 370 μV/K."}, "notes": ["Each mass is that of one parabolic band with as many holes and the same conductivity or Seebeck coefficient. Those are of the holes alone, and count the undoped crystal's own among them. The Seebeck mass is null where no such band was found.", "The values without an axis are for grains of all orientations side by side.", "While one sign of carrier conducts, the coefficient depends on how the relaxation time changes with energy, and not on its length. The second set of values has scattering in proportion to the density of states, which in doped crystals missed measurements by more, nearly always falling short, and sometimes had the wrong sign. Among undoped semimetals it had the measured sign in CoSi, NbP, NbAs, TaAs and ScAs, but on r²SCAN's bands not in Fe₂VAl.", "Doping only moves the Fermi level in the static crystal's bands, which is crude at 10²¹ per cm³. Phonon drag and polarons are left out, and whether the crystal can be so doped or so heated isn't calculated.", "The remaining notes are on the crystal's structure and ground state.", "The measured crystal that matches it was made under high pressure, and may be only metastable at normal pressure.", "A real form can lie above another if it is made at high pressure or temperature. DFT can also misrank two forms, as r²SCAN puts rutile above anatase, and hcp Co above bcc."], "caution": "Some of these results are doubtful; see the notes after them.", "structure": {"origin_choice": 2, "cell": {"a": 2.963, "b": 3.272, "c": 4.669}, "sites": [["Ni", "2a", 0.25, 0.25, 0.1569], ["Si", "2a", 0.25, 0.25, 0.6566]], "relaxed_in": "r²SCAN", "starting_structure": "a measured one from the Crystallography Open Database"}, "values": {"seebeck_coefficient_microvolt_per_K": null}, "ground_state": {"method": "r²SCAN", "program": "dft", "energy_above_hull_meV_per_atom": 61, "magnetic_order": "none"}, "notes_on_the_results": {"notes": ["The fit to HSE06's levels misses by more than our check allows. The interpolation misses further points by about 30 meV and puts a band edge 46 meV beyond every calculated level, which is more than our check allows. So the figures are only a guide, and aren't counted as this crystal's values.", "The bands are r²SCAN's, corrected by a fit to HSE06's own levels at 120 k-points. Near the edges the fit misses a point that is left out of it by about 78 meV, on average.", "The bands have an overlap of 2.87 eV, against an overlap of 2.26 eV in r²SCAN with spin–orbit coupling. A narrow gap or an overlap can change much with the method, and these results with it.", "Within 0.3 eV of their top, the valence bands have maxima at a point near k = (0.03, 0, 0.5) (2 valleys). Here k is in the reciprocal axes of the conventional cell. Valleys with a barrier of under 15 meV between them count as one.", "BoltzTraP2 interpolated the bands from 674 k-points that symmetry leaves distinct, and misses further points in and around the overlap by about 30 meV.", "If the real crystal has a gap, even HSE06 may leave it too narrow or closed, since the structure was relaxed without one, which can move the bonds that set it.", "The undoped crystal's own electrons and holes change the coefficient by 10 μV/K or more up to 10²¹ per cm³ at 300 K, up to 10²¹ at 600 K and up to 10²¹ at 900 K, and the second set's often at heavier doping and lower temperature too. Those values, of which some even have their sign reversed, hang on the overlap, and on giving electrons and holes the same relaxation time.", "The undoped values hang on the overlap, and the coefficient above all on the assumption that electrons and holes have the same relaxation time.", "No doping that was calculated gives the coefficient the carriers' own sign, so they have no power factor.", "The remaining notes are on the crystal's structure and ground state.", "The crystal lies 61 meV per atom above another structure of this formula, a measured one (COD 2300558) in space group Pnma."]}, "run_times": {"this_property": ["r²SCAN+SOC single point with band energies, 8 runs (4 atoms, 1,080 k-points): from 7 s (bands at 109 k-points) to 13 s (bands at 150 k-points) on 16 vCPUs (AMD EPYC), summing to 83 s.", "Gaussian-process model of a hybrid's correction to the bands, 5 runs: 2 s each on 4 vCPUs (AMD EPYC), summing to 10 s.", "HSE06+SOC single point with band energies, 4 runs (4 atoms, 245 k-points, light settings): from 3.2 min (bands at 17 k-points) to 6.3 min (bands at 21 k-points) on 16 vCPUs (AMD EPYC), summing to 20 min.", "BoltzTraP2, band interpolation and Boltzmann transport (4 atoms, 6 bands, 674 irreducible k-points): 14 s on 4 vCPUs (AMD EPYC).", "BoltzTraP2, band interpolation and search for valleys (4 atoms, 6 bands, 674 irreducible k-points): 11 s on 4 vCPUs (AMD EPYC).", "Together these used 5.8 vCPU-hours."]}}